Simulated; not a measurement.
{"material": "amorphous Ge₀.₉Zr₀.₁O₂ on monolayer MoS₂", "family": "amorphous insulators on monolayer channels", "design": {"channel": "MoS2", "host": "Ge", "guest": "Zr", "share": 0.1, "nitrogen": 0}, "what": "one periodic stack of amorphous Ge₀.₉Zr₀.₁O₂ and monolayer MoS₂, with two interfaces", "formula": "Mo12Zr4Ge37H8O86S24", "method": "A stack is periodic, with one perfect trigonal prismatic sheet of 12 formula units between the two faces of a film of the insulator. The film was melted and quenched alone by the learned potential PET-MAD, with every mass set to 25 u, and four hydrogens on each face, which extra anions balance (two H₂O in an oxide). Restraints kept it within 21 Å, the anions apart, and each hydrogen on an anion near its face. That potential, with D3's dispersion, laid the sheet on the film and set the stack's height. Then r²SCAN+rVV10 relaxed its atoms for up to about eight steps at Γ, and r²SCAN at one other k-point lined up the sheet and the film's middle by the potentials at their atoms. The insulator's edges are medians over 6 cells of the glass alone, which PET-MAD quenched and r²SCAN relaxed. They are from PBE0 with 1/ε∞ of exact exchange, in one snapshot of PET-MAD's zero-point and 300 K vibrations. The sheet is cut from the 2H crystal, as r²SCAN+rVV10 relaxes that. Its edges are the free sheet's in HSE06, each moved as spin–orbit coupling moves r²SCAN's. The code is our DFT code, but for the crystal, the spin–orbit shifts and the glass's ε∞, which are VASP's.", "check_against_measurements": {"summary": "This method failed its check, against 20 barriers for holes by photoemission on MoS₂ and WS₂ of one or more layers. A change of insulator was 1.31 eV off (root mean square), where 0.5 was allowed and predicting no change gives 1.28. The values were 1.0 eV off, and the worst, one each of TiO₂ and ZnO, 2.5 eV. Three changes of channel on silica were 0.95 eV off, against 0.57. Six conduction edges by internal photoemission were from 0.4 eV too low to 1.4 eV too high. These figures are from before hydrogen was tethered to the anions in the melt. The channel's gap, which the barrier for electrons subtracts, is unchecked, as are the density, the permittivity and the bonds.", "properties": {}}, "caveats": ["The barriers rest on the dipoles of the film's faces, which the potential and the assumed amount of hydrogen set, and the standard errors leave that out. The potential feels no long-range field, and nothing keeps a film unpolarised. So a stack's barriers are for the film's middle, between faces whose own can differ by 2 eV. An insulator that is grown on a sheet may meet it quite differently, and its screening of the sheet's gap isn't included.", "A stack has a gap if r²SCAN gives it over 0.3 eV at its one k-point. The others are averaged in, and the mean is unsound if they are the majority.", "By our own rule, a cell is partly crystallised if its cations' strongest Bragg peak is over half a perfect crystal's. Glassy ones have 0.15 to 0.4 of it, and some lie between.", "The hybrid's gaps of these glasses can miss those of real films by about 2 eV either way. Silica's is 9.9 eV against a measured 8.9 (Afanas'ev and Stesmans, 2000).", "The quick quench leaves defects in some films, such as molecules of water, or silicon with under four anions."], "this_stack": {"electron_barrier_ev": 0.938, "hole_barrier_ev": 3.498, "r2scan_gap_at_one_k_point_ev": 2.053}, "mean_of_all_stacks": {"electron_barrier_ev": 1.04, "hole_barrier_ev": 3.397, "percent_with_a_gap": 100.0}, "partly_crystallised": false, "strongest_bragg_peak_of_the_cations": 0.203, "closest_pair_across_without_hydrogen": {"atoms": "S–O", "angstrom": 2.92}, "hydrogens_on_no_anion": 0, "oxygens_with_two_or_more_hydrogens": 0, "quench_ps": 13.8, "structure_from_learned_potential": {"lattice_angstrom": [[11.0, 0.0, 0.0], [-5.5, 9.526, 0.0], [0.0, 0.0, 26.339]], "sites_fractional": [["Mo", 0.1635, 0.6673, 0.0494], ["S", 0.8302, 0.3341, 0.9902], ["S", 0.8301, 0.3341, 0.1082], ["Mo", 0.3303, 0.0008, 0.0491], ["S", 0.9967, 0.6681, 0.9906], ["S", 0.9968, 0.667, 0.1087], ["Mo", 0.1644, 0.1675, 0.049], ["S", 0.8301, 0.837, 0.9924], ["S", 0.8309, 0.8348, 0.1097], ["Mo", 0.3304, 0.5016, 0.0487], ["S", 0.995, 0.1654, 0.9909], ["S", 0.0012, 0.1701, 0.1083], ["Mo", 0.4962, 0.8342, 0.0494], ["S", 0.1634, 0.5014, 0.9899], ["S", 0.1647, 0.5014, 0.1081], ["Mo", 0.4974, 0.3346, 0.0492], ["S", 0.1625, 0.9998, 0.9903], ["S", 0.1649, 0.002, 0.1084], ["Mo", 0.6631, 0.6682, 0.0502], ["S", 0.3309, 0.334, 0.9901], ["S", 0.3312, 0.3355, 0.1079], ["Mo", 0.8304, 0.0018, 0.051], ["S", 0.4985, 0.6696, 0.9905], ["S", 0.4944, 0.6679, 0.1081], ["Mo", 0.6633, 0.1675, 0.0493], ["S", 0.3301, 0.8336, 0.9902], ["S", 0.3297, 0.8343, 0.1083], ["Mo", 0.8301, 0.5008, 0.0493], ["S", 0.4974, 0.1681, 0.9902], ["S", 0.4967, 0.1682, 0.1081], ["Mo", 0.9969, 0.8344, 0.05], ["S", 0.664, 0.5026, 0.9906], ["S", 0.6633, 0.5002, 0.1085], ["Mo", 0.9976, 0.3344, 0.0492], ["S", 0.6644, 0.0008, 0.991], ["S", 0.6613, 0.0009, 0.109], ["Ge", 0.8214, 0.5035, 0.626], ["Zr", 0.1513, 0.5792, 0.6032], ["O", 0.408, 0.7657, 0.7997], ["Ge", 0.8083, 0.7649, 0.6342], ["O", 0.9447, 0.4073, 0.8612], ["O", 0.1641, 0.7633, 0.2376], ["Ge", 0.2073, 0.33, 0.7652], ["Ge", 0.0401, 0.8412, 0.4783], ["O", 0.9934, 0.4591, 0.219], ["O", 0.6711, 0.3302, 0.4349], ["Ge", 0.8368, 0.4149, 0.3975], ["O", 0.7976, 0.8979, 0.6011], ["Ge", 0.3131, 0.6856, 0.7444], ["O", 0.0228, 0.8013, 0.4131], ["O", 0.7882, 0.5053, 0.3567], ["O", 0.5584, 0.5905, 0.7696], ["Ge", 0.9007, 0.0693, 0.6247], ["O", 0.0554, 0.2962, 0.2834], ["O", 0.9518, 0.2, 0.4668], ["O", 0.7594, 0.2636, 0.2718], ["O", 0.8201, 0.2634, 0.3704], ["O", 0.3478, 0.8397, 0.3386], ["Zr", 0.2516, 0.0513, 0.8], ["O", 0.8061, 0.1395, 0.6522], ["O", 0.481, 0.4082, 0.3979], ["O", 0.275, 0.0355, 0.6551], ["O", 0.7442, 0.6022, 0.6045], ["O", 0.71, 0.7483, 0.6889], ["Ge", 0.4622, 0.7119, 0.4484], ["O", 0.2511, 0.4475, 0.6057], ["O", 0.348, 0.4729, 0.238], ["O", 0.3884, 0.1491, 0.4471], ["O", 0.3979, 0.8901, 0.7187], ["O", 0.3394, 0.9881, 0.5385], ["O", 0.8836, 0.8193, 0.5056], ["O", 0.0174, 0.0721, 0.671], ["Ge", 0.2369, 0.3639, 0.2868], ["O", 0.6721, 0.9866, 0.7725], ["O", 0.2694, 0.2256, 0.2952], ["O", 0.89, 0.4074, 0.763], ["Zr", 0.3356, 0.1592, 0.5206], ["O", 0.0308, 0.2549, 0.7834], ["O", 0.0642, 0.0218, 0.2247], ["O", 0.5962, 0.5465, 0.3009], ["O", 0.875, 0.8976, 0.8024], ["Zr", 0.4738, 0.6368, 0.8271], ["O", 0.6304, 0.6681, 0.2047], ["O", 0.7396, 0.7084, 0.413], ["Ge", 0.9202, 0.291, 0.247], ["Ge", 0.517, 0.6067, 0.2569], ["O", 0.1337, 0.9624, 0.7418], ["O", 0.5342, 0.195, 0.3466], ["Ge", 0.1992, 0.8042, 0.3053], ["O", 0.281, 0.2453, 0.5931], ["O", 0.0737, 0.4683, 0.6708], ["O", 0.3411, 0.0687, 0.2279], ["O", 0.1213, 0.754, 0.5019], ["O", 0.9954, 0.1719, 0.5733], ["Ge", 0.303, 0.8236, 0.5158], ["Ge", 0.3235, 0.3653, 0.6452], ["O", 0.4973, 0.4742, 0.663], ["Ge", 0.9369, 0.8027, 0.8393], ["O", 0.515, 0.0231, 0.6252], ["Ge", 0.5001, 0.2604, 0.4023], ["Ge", 0.5355, 0.0201, 0.7592], ["Ge", 0.543, 0.6168, 0.7052], ["O", 0.1259, 0.0279, 0.4838], ["O", 0.3268, 0.536, 0.4421], ["O", 0.5001, 0.7478, 0.2775], ["Ge", 0.6627, 0.1656, 0.6542], ["O", 0.9334, 0.6532, 0.8134], ["O", 0.3874, 0.503, 0.8843], ["Ge", 0.3525, 0.928, 0.6557], ["O", 0.0594, 0.6293, 0.318], ["O", 0.4061, 0.6564, 0.6949], ["O", 0.5328, 0.3049, 0.5331], ["O", 0.4412, 0.0619, 0.8024], ["Ge", 0.7575, 0.9535, 0.8231], ["O", 0.7961, 0.3055, 0.5205], ["Ge", 0.7261, 0.6883, 0.4789], ["Ge", 0.5019, 0.8325, 0.3332], ["O", 0.6961, 0.3227, 0.6256], ["Ge", 0.0076, 0.6025, 0.2521], ["Ge", 0.9988, 0.5232, 0.7162], ["O", 0.6404, 0.0036, 0.3232], ["O", 0.7579, 0.5521, 0.4959], ["O", 0.3114, 0.7046, 0.5549], ["O", 0.1456, 0.6637, 0.7466], ["O", 0.8332, 0.7403, 0.8941], ["O", 0.5778, 0.7013, 0.4933], ["O", 0.3059, 0.4775, 0.3387], ["O", 0.875, 0.1467, 0.2078], ["Ge", 0.6899, 0.3743, 0.5034], ["O", 0.4067, 0.832, 0.4628], ["Ge", 0.9825, 0.2726, 0.8461], ["O", 0.0974, 0.427, 0.5338], ["Ge", 0.6781, 0.1748, 0.3283], ["O", 0.8443, 0.5962, 0.2511], ["O", 0.1829, 0.2464, 0.4005], ["O", 0.5368, 0.7667, 0.3875], ["Ge", 0.2065, 0.0642, 0.265], ["Ge", 0.0703, 0.1418, 0.4493], ["O", 0.1719, 0.9454, 0.3158], ["O", 0.2311, 0.3022, 0.7014], ["O", 0.986, 0.8195, 0.6458], ["O", 0.6846, 0.4001, 0.8368], ["Ge", 0.899, 0.8418, 0.3875], ["O", 0.225, 0.7611, 0.6413], ["O", 0.9429, 0.0092, 0.4062], ["Ge", 0.9572, 0.3497, 0.4909], ["O", 0.1142, 0.9251, 0.8505], ["O", 0.6364, 0.8092, 0.8592], ["O", 0.1115, 0.2922, 0.8892], ["O", 0.9605, 0.5423, 0.5858], ["O", 0.2802, 0.2433, 0.7984], ["Ge", 0.775, 0.6122, 0.3101], ["O", 0.8358, 0.1073, 0.8599], ["O", 0.8771, 0.5617, 0.688], ["O", 0.9693, 0.471, 0.4423], ["O", 0.6121, 0.1653, 0.7175], ["Ge", 0.8613, 0.4714, 0.82], ["Ge", 0.1016, 0.9733, 0.6776], ["O", 0.2203, 0.2715, 0.5005], ["Ge", 0.1631, 0.3098, 0.5579], ["Ge", 0.3241, 0.4161, 0.3982], ["O", 0.8669, 0.7933, 0.3233], ["O", 0.2793, 0.5095, 0.7803], ["H", 0.7778, 0.1014, 0.1976], ["H", 0.9903, 0.0347, 0.2387], ["H", 0.3033, 0.9839, 0.2078], ["H", 0.6991, 0.6378, 0.2069], ["H", 0.4137, 0.4397, 0.8992], ["H", 0.63, 0.3017, 0.8281], ["H", 0.202, 0.3784, 0.8854], ["H", 0.7565, 0.7604, 0.8909]]}, "structure_after_r2scan": {"lattice_angstrom": [[11.0, 0.0, 0.0], [-5.5, 9.526, 0.0], [0.0, 0.0, 26.339]], "sites_fractional": [["Mo", 0.1727, 0.6833, 0.05], ["S", 0.8397, 0.3503, 0.9907], ["S", 0.84, 0.3497, 0.1093], ["Mo", 0.3397, 0.017, 0.0497], ["S", 0.0059, 0.6837, 0.9909], ["S", 0.0066, 0.6833, 0.1097], ["Mo", 0.1732, 0.1829, 0.0495], ["S", 0.8396, 0.8526, 0.9922], ["S", 0.8401, 0.8504, 0.1104], ["Mo", 0.3394, 0.5172, 0.0494], ["S", 0.0043, 0.1815, 0.9911], ["S", 0.0103, 0.1854, 0.1089], ["Mo", 0.5057, 0.8505, 0.05], ["S", 0.1724, 0.5168, 0.9902], ["S", 0.1737, 0.5169, 0.1091], ["Mo", 0.507, 0.3505, 0.0501], ["S", 0.172, 0.0155, 0.9903], ["S", 0.174, 0.0174, 0.1091], ["Mo", 0.6728, 0.6843, 0.0507], ["S", 0.3406, 0.3498, 0.9907], ["S", 0.3395, 0.3504, 0.1089], ["Mo", 0.8401, 0.0177, 0.0514], ["S", 0.5075, 0.685, 0.9907], ["S", 0.5037, 0.6832, 0.1087], ["Mo", 0.673, 0.1839, 0.0501], ["S", 0.3394, 0.85, 0.9905], ["S", 0.339, 0.8504, 0.1093], ["Mo", 0.8399, 0.517, 0.0503], ["S", 0.507, 0.1841, 0.9906], ["S", 0.506, 0.1834, 0.1093], ["Mo", 0.0062, 0.8503, 0.0505], ["S", 0.6735, 0.518, 0.9911], ["S", 0.6731, 0.5168, 0.1096], ["Mo", 0.0068, 0.3502, 0.0498], ["S", 0.674, 0.0173, 0.9912], ["S", 0.6716, 0.017, 0.1097], ["Ge", 0.8182, 0.5008, 0.6248], ["Zr", 0.1476, 0.5748, 0.6017], ["O", 0.4054, 0.7623, 0.7977], ["Ge", 0.806, 0.7628, 0.6332], ["O", 0.9443, 0.406, 0.8577], ["O", 0.1606, 0.7594, 0.2423], ["Ge", 0.2038, 0.3241, 0.7635], ["Ge", 0.0393, 0.8354, 0.4789], ["O", 0.9974, 0.4556, 0.2224], ["O", 0.669, 0.3246, 0.4345], ["Ge", 0.8356, 0.4137, 0.3969], ["O", 0.7931, 0.8954, 0.6006], ["Ge", 0.3096, 0.6768, 0.7432], ["O", 0.0193, 0.7919, 0.4141], ["O", 0.7804, 0.5025, 0.3583], ["O", 0.5575, 0.5896, 0.7698], ["Ge", 0.8982, 0.0663, 0.6245], ["O", 0.0518, 0.2877, 0.2856], ["O", 0.9491, 0.1929, 0.4663], ["O", 0.7557, 0.2546, 0.2713], ["O", 0.8196, 0.2631, 0.3695], ["O", 0.3423, 0.8342, 0.3429], ["Zr", 0.2487, 0.0452, 0.7996], ["O", 0.8066, 0.1427, 0.6496], ["O", 0.4802, 0.4068, 0.3996], ["O", 0.2717, 0.0321, 0.6533], ["O", 0.7423, 0.6006, 0.6029], ["O", 0.71, 0.7454, 0.6885], ["Ge", 0.4622, 0.7069, 0.4502], ["O", 0.2505, 0.4453, 0.6048], ["O", 0.3437, 0.4681, 0.2399], ["O", 0.3863, 0.1464, 0.4469], ["O", 0.3932, 0.8841, 0.7166], ["O", 0.3398, 0.9843, 0.5386], ["O", 0.8839, 0.8134, 0.5074], ["O", 0.0112, 0.0666, 0.6718], ["Ge", 0.2337, 0.3588, 0.2888], ["O", 0.6677, 0.9776, 0.7689], ["O", 0.2696, 0.223, 0.2982], ["O", 0.8846, 0.4007, 0.76], ["Zr", 0.3343, 0.1549, 0.5207], ["O", 0.0268, 0.2507, 0.7799], ["O", 0.0679, 0.0158, 0.227], ["O", 0.5904, 0.5417, 0.3018], ["O", 0.8734, 0.8945, 0.8005], ["Zr", 0.4706, 0.635, 0.8275], ["O", 0.6298, 0.6791, 0.2086], ["O", 0.7387, 0.7069, 0.4144], ["Ge", 0.9191, 0.2845, 0.2479], ["Ge", 0.5115, 0.6046, 0.2586], ["O", 0.1326, 0.9572, 0.7406], ["O", 0.5324, 0.1944, 0.346], ["Ge", 0.193, 0.7994, 0.3099], ["O", 0.2818, 0.244, 0.5925], ["O", 0.0718, 0.4651, 0.6689], ["O", 0.3451, 0.0618, 0.2357], ["O", 0.1223, 0.75, 0.5025], ["O", 0.9968, 0.1648, 0.5729], ["Ge", 0.3041, 0.82, 0.5161], ["Ge", 0.3247, 0.3648, 0.6444], ["O", 0.4976, 0.4714, 0.6632], ["Ge", 0.9311, 0.7953, 0.8369], ["O", 0.5128, 0.0205, 0.6239], ["Ge", 0.4984, 0.2583, 0.4021], ["Ge", 0.5304, 0.0116, 0.7577], ["Ge", 0.543, 0.6142, 0.7055], ["O", 0.1256, 0.0222, 0.4836], ["O", 0.3254, 0.5314, 0.4444], ["O", 0.4922, 0.7437, 0.28], ["Ge", 0.6595, 0.163, 0.6535], ["O", 0.9275, 0.6476, 0.809], ["O", 0.3751, 0.5019, 0.8835], ["Ge", 0.3497, 0.9249, 0.6544], ["O", 0.0532, 0.6235, 0.322], ["O", 0.4056, 0.6521, 0.6935], ["O", 0.5316, 0.3009, 0.5328], ["O", 0.4385, 0.0554, 0.801], ["Ge", 0.7546, 0.9494, 0.8203], ["O", 0.7929, 0.2975, 0.5195], ["Ge", 0.7265, 0.6839, 0.48], ["Ge", 0.4965, 0.8279, 0.336], ["O", 0.6919, 0.3203, 0.625], ["Ge", 0.0058, 0.5968, 0.2553], ["Ge", 0.996, 0.5191, 0.7145], ["O", 0.6358, 0.9991, 0.3274], ["O", 0.7584, 0.5464, 0.4949], ["O", 0.3111, 0.697, 0.5535], ["O", 0.1432, 0.6582, 0.7448], ["O", 0.8292, 0.728, 0.8916], ["O", 0.5776, 0.6954, 0.4948], ["O", 0.3022, 0.4745, 0.3405], ["O", 0.879, 0.1419, 0.2087], ["Ge", 0.6883, 0.3684, 0.5027], ["O", 0.4099, 0.8298, 0.4638], ["Ge", 0.9786, 0.2691, 0.8429], ["O", 0.0934, 0.4198, 0.5333], ["Ge", 0.6752, 0.1714, 0.3284], ["O", 0.8407, 0.5851, 0.2527], ["O", 0.1824, 0.2429, 0.4008], ["O", 0.5337, 0.7585, 0.3889], ["Ge", 0.2062, 0.0599, 0.269], ["Ge", 0.0697, 0.1365, 0.4491], ["O", 0.1672, 0.9417, 0.3207], ["O", 0.2289, 0.2974, 0.6995], ["O", 0.9846, 0.8188, 0.6435], ["O", 0.6804, 0.3943, 0.8337], ["Ge", 0.8985, 0.8357, 0.3876], ["O", 0.2226, 0.7589, 0.6379], ["O", 0.9449, 0.0039, 0.4061], ["Ge", 0.9542, 0.3428, 0.4899], ["O", 0.1087, 0.9163, 0.8486], ["O", 0.6343, 0.8073, 0.8572], ["O", 0.1073, 0.2849, 0.885], ["O", 0.956, 0.5369, 0.5841], ["O", 0.2761, 0.2368, 0.7963], ["Ge", 0.7695, 0.6068, 0.3097], ["O", 0.8292, 0.1051, 0.8557], ["O", 0.8764, 0.5612, 0.6863], ["O", 0.9673, 0.4662, 0.4422], ["O", 0.6076, 0.1592, 0.7165], ["Ge", 0.8569, 0.4664, 0.8171], ["Ge", 0.0991, 0.9704, 0.677], ["O", 0.2177, 0.2656, 0.5002], ["Ge", 0.1623, 0.3059, 0.5576], ["Ge", 0.3227, 0.4132, 0.3995], ["O", 0.8639, 0.7874, 0.3236], ["O", 0.2769, 0.5043, 0.7784], ["H", 0.7858, 0.0999, 0.194], ["H", 0.9948, 0.0346, 0.2378], ["H", 0.3092, 0.9915, 0.2092], ["H", 0.6639, 0.6184, 0.1963], ["H", 0.3974, 0.4556, 0.91], ["H", 0.6269, 0.294, 0.8281], ["H", 0.1965, 0.3739, 0.8826], ["H", 0.7583, 0.7562, 0.8925]]}, "definitions": "The barrier for holes is the channel's valence edge less the insulator's, and that for electrons is the insulator's conduction edge less the channel's. By our own rule, the glass's valence edge passes over one filled level for every 20 anions, which in oxides usually puts it 0.2 to 0.7 eV under the highest, and with nitrogen can put it further. Its conduction edge passes over up to as many empty levels that are spread over fewer than ten atoms.", "run_times": ["r²SCAN and HSE06 on the channel in our DFT code, 2 runs (3 to 12 atoms): 8 to 30 s each on 16 vCPUs (AMD EPYC, Intel Xeon).", "melt, quench and vibrations of the glass with PET-MAD, 6 runs (114 atoms): 2,086 to 2,244 s each on 4 vCPUs (AMD EPYC).", "r²SCAN relaxation of the glass in our DFT code, 6 runs (114 atoms): 181 to 609 s each on 16 vCPUs (AMD EPYC, Intel Xeon).", "levels of the glass in our DFT code, once with HSE06 and twice with dielectric-dependent PBE0, 6 runs (114 atoms): 412 to 1,887 s each on 16 vCPUs (AMD EPYC, Intel Xeon).", "melt and quench of the film with PET-MAD, 16 runs (135 atoms): 2,010 to 2,545 s each on 4 vCPUs (AMD EPYC).", "relaxation of the sheet on the film with PET-MAD and D3, 16 runs (171 atoms): 427 to 682 s each on 4 vCPUs (AMD EPYC).", "r²SCAN+rVV10 relaxation of the stack in our DFT code, 16 runs (171 atoms): 68 to 166 s each on 16 vCPUs (AMD EPYC, Intel Xeon)."]}